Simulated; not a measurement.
{"formula": "La2OSBr2", "space_group": "Pmc2_1", "property": "effective masses", "method": {"name": "r²SCAN+rVV10 without spin–orbit coupling or phonons, as the bare bands' conductivity masses, averaged over each edge's carriers at 300 K", "program": "The DFT code and BoltzTraP2 26.3.1", "known_error": "We have no test on bands as narrow as its holes', whose masses depend strongly on the functional, and whose real carriers often hop as small polarons, while in our tests the electrons' masses of 12 semiconductors were 8% off HSE06's."}, "notes": ["The layers lie in the ac plane.", "A carrier's mass is the harmonic mean over directions.", "The distance to the next band is the least at one k-point, among the states within 0.1 eV of the edge.", "Coordinates of k are in the reciprocal axes of the conventional cell.", "The remaining notes are on the crystal's structure and ground state.", "The gap in r²SCAN+rVV10 is typically 20 to 30% too narrow, by our tests."], "caution": "The crystal's structure or ground state is in some doubt; see the notes after the results.", "structure": {"cell": {"a": 4.164, "b": 10.415, "c": 7.283}, "sites": [["La", "2a", 0, 0.0794, 0], ["La", "2b", 0.5, 0.239, 0.416], ["O", "2a", 0, 0.137, 0.3416], ["S", "2b", 0.5, 0.0538, 0.7023], ["Br", "2a", 0, 0.3986, 0.6132], ["Br", "2b", 0.5, 0.3021, 0.0206]], "relaxed_in": "r²SCAN+rVV10", "starting_structure": "a calculated one from the Alexandria database"}, "values": {"electron_mass_mₑ": 1.1, "electron_masses_by_direction_mₑ": {"along c": 0.73, "along a": 0.79, "along b": 8.9}, "electron_mass_within_layers_mₑ": 0.76, "electron_density_of_states_mass_mₑ": 1.3, "effective_density_of_conduction_states_at_300_K_per_cm3": 3.9e+19, "conduction_bottom_at": "zone-boundary point k = (0, 0.5, 0)", "distance_to_the_next_conduction_band_eV": 0.69, "hole_mass_mₑ": 3.6, "hole_masses_by_direction_mₑ": {"along b": 2.5, "along a": 4.2, "along c": 4.9}, "hole_mass_within_layers_mₑ": 4.5, "hole_density_of_states_mass_mₑ": 3.8, "effective_density_of_valence_states_at_300_K_per_cm3": 1.9e+20, "valence_top_at": "Γ", "distance_to_the_next_valence_band_eV": 0.05}, "ground_state": {"method": "r²SCAN+rVV10", "program": "dft", "energy_above_hull_meV_per_atom": 98, "magnetic_order": "none"}, "notes_on_the_results": {"notes": ["The remaining notes are on the crystal's structure and ground state.", "The crystal's relaxation moved far from the starting structure."]}, "run_times": {"this_property": ["r²SCAN+rVV10 single point with band energies, 6 runs (12 atoms, 36 k-points): from 16 s (bands at 40 k-points) to 41 s (bands at 247 k-points) on 16 vCPUs (Intel Xeon), summing to 3.1 min.", "BoltzTraP2, band interpolation and Boltzmann transport (12 atoms, 7 bands, 572 irreducible k-points): 17 s on 4 vCPUs (AMD EPYC).", "Together these used 51 vCPU-minutes."]}}